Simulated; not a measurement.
{"formula": "MgHg4S5", "space_group": "I-4m2", "property": "band gap under pressure", "method": {"name": "r²SCAN+rVV10, from cells of slightly less and more volume with the shape and atoms relaxed, at 0 K", "program": "dft", "known_error": "In our tests of r²SCAN on nine mostly stiff crystals without moments, the gap's dE/d ln V was on average 1.0 eV from the measured one and its dE/dP 7 meV per GPa, though a soft crystal's error per GPa can be many times that."}, "notes": ["The slopes leave out spin–orbit coupling, which can change them."], "caution": "The crystal's structure or ground state is in some doubt; see the notes after the results.", "values": {"gap_slope_with_pressure_meV_per_GPa": 25.3, "gap_slope_with_log_volume_eV": -1.56, "least_direct_gap_slope_with_log_volume_eV": -1.56, "hydrostatic_bulk_modulus_GPa": 61.6}, "structure": {"cell": {"a": 4.144, "c": 29.047}, "sites": [["Mg", "2a", 0, 0, 0], ["Hg", "4e", 0, 0, 0.1988], ["Hg", "4e", 0, 0, 0.4037], ["S", "2c", 0, 0.5, 0.25], ["S", "4f", 0, 0.5, 0.0448], ["S", "4f", 0, 0.5, 0.6476]], "relaxed_in": "r²SCAN+rVV10", "starting_structure": "a calculated one, made by putting other elements into a structure from the Materials Project or the Crystallography Open Database and relaxing it with the learned potential PET-OMat"}, "ground_state": {"method": "r²SCAN+rVV10", "program": "dft", "energy_above_hull_meV_per_atom": 50, "band_gap_eV": 0.37, "band_gap_with_spin_orbit_eV": 0.31, "magnetic_order": "none"}, "notes_on_the_results": {"notes": ["With 1% less and more volume (steps of 0.01 in ln V), and the shape and atoms relaxed, the pressure changes by +0.63 and −0.60 GPa, which is a bulk modulus of 61.6 GPa. Each 1% of volume changes a by 0.31% and c by 0.38%.", "The r²SCAN+rVV10 gap changes by +15 meV when squeezed and by −16 meV when stretched, so dE/d ln V is −1.56 eV and dE/dP is 25.3 meV per GPa.", "The gap stays direct, so the least direct gap has nearly the same slope.", "The remaining notes are on the crystal's structure and ground state.", "In r²SCAN+rVV10, a gap as narrow as this crystal's is often half the real one, or less."]}, "run_times": {"this_property": ["r²SCAN+rVV10 relaxation in a fixed cell, 5 runs (10 atoms, 243 k-points): from 8 s (1 step) to 15 s (3 steps) on 16 vCPUs (AMD EPYC), summing to 54 s.", "r²SCAN+rVV10 single point with band energies, 3 runs (10 atoms, 128 k-points, bands at 34 k-points): 18 to 21 s each on 4 vCPUs (AMD EPYC), summing to 58 s.", "Together these used 18 vCPU-minutes."]}}